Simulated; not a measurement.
{"material": "amorphous Sb₂₈Te₄₁S₃₁", "family": "selector and phase-change alloys", "design": {"base": "Te", "second": "S", "second_percent": 31, "third": "Sb", "third_percent": 28, "fourth": null, "fourth_percent": 0}, "nominal_atomic_percent": {"S": 31.0, "Sb": 28.0, "Te": 41.0}, "method": "One cell of this glass, which learned potentials quenched from the melt and DFT then relaxed. One cell's values scatter about the glass's. The melts were cooled under a load, which was chosen to bring six trial glasses near their measured densities. So fast a quench leaves more disorder than a real glass has, and the composition may really crystallise or unmix. VASP then calculated the cells in r²SCAN+rVV10 at one k-point, without spin. A cell counts as relaxed if no force is over 0.15 eV/Å. A learned potential proposes how the ions follow a strain or a field, and directions in which it slides are pinned. That can leave one cell's modulus a fifth too high. The moduli are Voigt's averages, an upper bound. Neighbours are counted within 0.4 Å of the sum of their covalent radii but not across four-membered rings, and their means are over the atoms. The mean bond length averages each kind of bond's median. The formation energy is from the elements' crystals and molecules, whose runs had their own cutoff and k-meshes, with no correction. The electrons' responses are plain r²SCAN's. The spectrum is of independent electrons on a finer mesh, with the empty bands raised by HSE06's shift. Tauc's line is fitted where α is 100,000 to 400,000 per cm. The index is at 1550 nm, from that spectrum alone. The index leaves out the defects' absorption, below the Tauc gap or under 0.25 eV in r²SCAN. A nearly gapless cell's index can be a fifth from the others'.", "check_against_measurements": {"summary": "Against measurements on chalcogenide films and glasses, this method's mean error, and its root-mean-square error in a change, were: density 3% low and 4% (32 cases, and 1 with no value); Young's modulus 14% low and 20% (32 cases); index 7% high and 11% (18 cases); dielectric constant κ 4% high and 24% (8 cases, and 2 with no value); Tauc gap 22% low and 29% (27 cases). Over amorphous materials of all sorts, they were 1% high and 2% for 50 bond lengths, and 1% high and 13% for 53 coordination numbers. Between like materials the Tauc gap did no better than predicting no change. There were too few cases to judge dielectric constant κ. No formation energy or thermal conductivity was compared.", "properties": {"density": {"bar": "met", "least_change_taken_as_resolved": "10%"}, "Young's modulus": {"bar": "missed, with an error in a change of 20%, against a bar of 13% and 44% for predicting no change", "least_change_taken_as_resolved": "22%"}, "refractive index": {"bar": "missed, with an error in a change of 11%, against a bar of 3.5% and 22% for predicting no change", "least_change_taken_as_resolved": "13%"}, "mean bond length": {"bar": "missed, with an error in a change of 2.7% among films, against a bar of 2% and 22% for predicting no change", "least_change_taken_as_resolved": "4%"}, "mean coordination number": {"bar": "missed, with an error in a change of 13% (15% among films), against a bar of 10% and 69% for predicting no change", "least_change_taken_as_resolved": "17%"}}, "failed": {"Tauc gap, between like materials": "an error in a change of 29%, against a bar of 9% and 24% for predicting no change"}}, "atoms_in_the_cell": {"S": 31, "Sb": 28, "Te": 41}, "density_g_per_cm3": 4.987, "youngs_modulus_gpa": 20.62, "mean_coordination": 2.32, "mean_bond_length_angstrom": 2.649, "formation_energy_ev_per_atom": -0.064, "bulk_modulus_gpa": 16.409, "shear_modulus_gpa": 7.989, "failures": [], "structure_from_the_learned_potential": {"cubic_cell_side_angstrom": 14.571, "positions_angstrom": {"S": [[0.513, 4.32, 8.394], [9.386, 11.949, 5.069], [12.65, 0.886, 2.25], [12.896, 7.439, 9.387], [13.957, 12.599, 3.981], [6.191, 13.7, 5.718], [5.32, 2.639, 0.026], [11.023, 0.578, 7.805], [13.722, 8.014, 12.86], [11.727, 3.834, 9.489], [1.753, 13.076, 12.91], [3.081, 11.278, 10.005], [3.537, 7.599, 3.847], [7.519, 6.228, 8.321], [7.304, 12.964, 2.541], [2.248, 9.614, 13.193], [11.995, 11.937, 7.257], [4.832, 13.69, 0.146], [1.716, 6.13, 11.55], [9.669, 8.908, 9.764], [8.683, 0.831, 1.025], [14.046, 9.303, 5.423], [14.043, 11.162, 10.882], [8.539, 3.814, 13.893], [9.515, 0.966, 10.866], [10.939, 12.467, 2.003], [10.551, 7.401, 6.567], [7.258, 9.406, 6.841], [1.278, 5.353, 4.981], [4.27, 8.325, 10.683], [10.999, 9.012, 0.339]], "Sb": [[13.172, 13.248, 1.232], [9.716, 10.665, 7.186], [3.397, 8.446, 1.515], [0.244, 11.071, 13.205], [14.314, 6.004, 6.75], [12.435, 10.618, 4.089], [12.499, 14.547, 4.551], [13.493, 5.996, 11.37], [7.36, 1.656, 13.609], [8.134, 7.213, 6.085], [9.471, 10.894, 0.762], [6.661, 0.484, 3.677], [13.824, 10.24, 7.667], [7.269, 8.332, 9.662], [9.769, 2.416, 8.874], [4.478, 6.505, 12.311], [10.512, 6.665, 9.053], [3.604, 1.054, 13.77], [0.168, 3.559, 3.773], [11.422, 8.821, 12.469], [5.066, 5.642, 3.811], [13.309, 2.717, 7.888], [3.806, 11.706, 12.347], [10.602, 13.566, 9.778], [9.962, 2.894, 1.116], [7.029, 11.516, 4.556], [1.796, 8.486, 10.817], [1.216, 12.916, 10.105]], "Te": [[3.586, 10.377, 5.195], [7.361, 6.582, 11.966], [1.692, 0.714, 1.577], [12.204, 4.108, 5.173], [5.013, 14.352, 11.311], [13.754, 0.871, 10.021], [2.649, 4.627, 0.436], [6.694, 9.097, 13.914], [5.86, 6.201, 1.077], [0.829, 6.545, 1.121], [3.423, 2.137, 5.863], [6.478, 1.458, 8.448], [12.732, 5.523, 1.175], [11.819, 2.13, 13.082], [9.145, 1.471, 4.783], [3.343, 3.419, 3.004], [8.221, 12.481, 8.793], [3.441, 12.885, 6.343], [11.924, 6.455, 3.608], [5.343, 10.457, 1.464], [13.762, 9.546, 1.769], [1.185, 2.164, 11.393], [7.197, 10.972, 11.904], [8.51, 6.704, 1.78], [12.294, 13.975, 13.1], [4.029, 4.29, 10.624], [9.525, 12.43, 12.724], [1.706, 10.67, 2.204], [4.408, 4.514, 6.824], [3.831, 13.735, 2.394], [8.879, 9.029, 3.288], [0.691, 12.696, 7.229], [1.698, 7.962, 7.822], [3.161, 0.727, 9.504], [0.429, 1.259, 5.457], [6.929, 3.187, 6.302], [4.36, 8.656, 7.243], [6.672, 3.334, 10.505], [8.567, 3.973, 3.522], [14.288, 3.015, 13.877], [10.68, 6.096, 12.344]]}}, "structure_relaxed_by_dft": {"cubic_cell_side_angstrom": 14.749, "positions_angstrom": {"S": [[0.242, 4.5, 8.637], [9.485, 11.981, 5.076], [12.742, 0.805, 2.355], [12.702, 7.558, 9.158], [14.086, 12.68, 4.07], [6.292, 13.664, 5.665], [5.574, 2.751, 14.692], [11.241, 0.466, 7.903], [13.842, 8.33, 12.613], [11.535, 3.756, 9.655], [1.987, 13.464, 13.013], [3.473, 11.376, 10.256], [3.43, 7.623, 3.638], [7.368, 6.41, 8.292], [7.447, 12.979, 2.449], [2.091, 10.045, 13.458], [12.201, 11.915, 7.179], [4.99, 13.961, 0.231], [1.853, 6.545, 12.481], [9.616, 8.961, 9.745], [8.788, 0.843, 1.005], [14.387, 9.376, 5.434], [14.606, 11.686, 10.783], [8.841, 4.008, 14.316], [9.649, 0.679, 10.99], [11.233, 12.421, 2.053], [10.384, 7.408, 6.514], [7.266, 9.59, 6.903], [1.271, 5.116, 5.128], [4.382, 8.526, 11.315], [11.116, 9.03, 0.249]], "Sb": [[13.504, 13.407, 1.37], [9.863, 10.692, 7.169], [3.363, 8.531, 1.319], [0.272, 11.708, 13.206], [14.465, 6.078, 6.791], [12.673, 10.602, 4.088], [12.52, 14.555, 4.627], [13.496, 6.3, 11.179], [7.658, 1.92, 13.724], [7.961, 7.39, 6.022], [9.702, 10.997, 0.767], [6.759, 0.3, 3.586], [14.07, 10.284, 7.677], [7.184, 8.554, 9.567], [9.802, 2.131, 9.006], [4.353, 6.469, 12.635], [10.34, 6.722, 8.948], [3.881, 1.15, 13.886], [14.651, 3.462, 3.936], [11.418, 8.927, 12.552], [5.064, 5.773, 3.708], [13.317, 2.773, 8.134], [4.088, 12.066, 12.615], [10.875, 13.565, 9.837], [10.075, 2.86, 1.385], [7.119, 11.56, 4.481], [1.909, 8.764, 11.31], [1.752, 13.143, 10.077]], "Te": [[3.586, 10.403, 5.189], [7.405, 6.712, 11.98], [1.616, 0.521, 1.806], [12.197, 4.123, 5.269], [5.226, 14.617, 11.668], [14.224, 0.938, 10.155], [2.47, 4.721, 0.631], [7.126, 9.214, 14.193], [5.972, 6.268, 1.016], [0.602, 6.641, 1.464], [2.933, 2.578, 6.581], [6.484, 1.552, 8.656], [12.788, 5.562, 1.2], [12.002, 2.102, 13.197], [9.088, 1.396, 4.904], [3.434, 3.488, 2.922], [8.457, 12.518, 8.888], [3.613, 12.9, 6.322], [11.871, 6.407, 3.635], [5.369, 10.522, 1.217], [13.998, 9.72, 1.654], [1.215, 2.417, 11.595], [7.48, 10.971, 12.063], [8.605, 6.702, 1.805], [12.511, 14.111, 13.415], [4.311, 4.214, 10.918], [9.881, 12.445, 12.883], [1.761, 10.79, 2.181], [4.444, 4.854, 7.002], [3.793, 13.788, 2.38], [8.999, 9.026, 3.268], [0.848, 12.734, 7.344], [1.737, 7.834, 8.083], [3.687, 1.184, 8.859], [0.117, 1.151, 5.65], [6.616, 3.114, 6.372], [4.267, 8.63, 7.234], [7.065, 4.055, 11.056], [8.543, 3.86, 3.68], [14.411, 3.057, 13.976], [10.978, 6.093, 12.437]]}}, "run_times": ["melt and quench on a learned NEP in LAMMPS, and an anneal on PET-MAD-S 1.6, 6 runs (100 atoms): 739 to 1,071 s each on 4 vCPUs (AMD EPYC, Intel Xeon).", "r²SCAN+rVV10 relaxation in VASP, 6 runs (100 atoms): 1,157 to 4,193 s each on 16 vCPUs (AMD EPYC, Intel Xeon).", "r²SCAN response to a field in VASP, 3 runs (100 atoms): 3,809 to 4,222 s each on 16 vCPUs (AMD EPYC).", "r²SCAN+rVV10 force constants in VASP, 3 runs (100 atoms): 651 to 769 s each on 16 vCPUs (AMD EPYC, Intel Xeon).", "r²SCAN+rVV10 elastic constants in VASP, 5 runs (100 atoms): 1,195 to 1,739 s each on 16 vCPUs (AMD EPYC, Intel Xeon).", "HSE06 levels in VASP, 4 runs (100 atoms): 217 to 268 s each on 16 vCPUs (AMD EPYC).", "r²SCAN optical spectrum in VASP, 4 runs (100 atoms): 421 to 1,077 s each on 16 vCPUs (AMD EPYC, Intel Xeon).", "r²SCAN response to a field in VASP, with no result: 115 s on 16 vCPUs (AMD EPYC).", "r²SCAN+rVV10 elastic constants in VASP, with no result: 274 s on 16 vCPUs (AMD EPYC)."]}